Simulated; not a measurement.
{"material": "amorphous Ba₀.₇Mg₀.₃O₁ on 4H-SiC", "family": "amorphous insulators on GaN and silicon carbide", "design": {"channel": "4H-SiC", "host": "Ba", "guest": "Mg", "share": 0.3, "nitrogen": 0}, "what": "one cell of amorphous Ba₀.₇Mg₀.₃O₁", "formula": "Ba35Mg15O50", "method": "Quenched from the melt with the learned potential PET-MAD, which also gave the vibrations, and relaxed with its cell in r²SCAN (our DFT code). The gap with vibrations is from one snapshot, so its difference from the gap at rest is noisy. A gap is at Γ. It passes over one filled level for every 20 anions, and up to as many empty ones that are spread over fewer than ten atoms. Our DFT code is version 0.2.0, and VASP is version 6.6.1, in our patched build r10. PET-MAD gives forces in two ways, as the gradient of its energy and by a quicker direct prediction, which needn't agree with it. This cell was quenched with the gradient, and the glasses in the method's own check against measurements with the direct forces. The optical permittivity is from r²SCAN in VASP.", "check_against_measurements": {"summary": "Barriers for holes were compared with 18 photoemission values from three groups, mostly of simple oxides on GaN. A change of insulator within one group's values was 0.63 eV off, against 1.03 eV for predicting no change, but among the metal oxides alone it was hardly better than predicting no change. Barriers for electrons failed the same check (1.6 eV off, no better than no change), and oxynitrides, the interface's own dipole and the other properties are unchecked.", "properties": {"barrier for holes": {"bar": "missed, with an error in a change of 0.63 eV, where 0.5 was allowed and predicting no change gives 1.03", "least_change_taken_as_resolved": "0.65 eV"}}, "failed": {"barrier for electrons": "an error in a change of 1.63 eV, against a bar of 0.50 and 1.60 for predicting no change"}}, "known_limit": "Against 12 measured cases on GaN and SiC, ten of this method's conduction edges were within about 0.8 eV, as often high as low. MgO's was about 3 eV too low, and that of an oxide of Al and Ti 1.5 eV too high. So a change in the barrier for electrons between insulators was no better than predicting none.", "caveats": ["By our own rule, a cell is partly crystallised if its cations' strongest Bragg peak is over half a perfect crystal's. Glassy ones have 0.15 to 0.4 of it, and some lie between.", "The hybrid's gaps of these glasses can miss those of real films by about 2 eV either way. Silica's is 9.9 eV against a measured 8.9 (Afanas'ev and Stesmans, 2000), and MgO's barriers on GaN are 2.3 eV for holes and 0.1 for electrons, against a measured 1.2 and 2.8 (Supardan and colleagues, 2019)."], "quench_ps": 13.8, "partly_crystallised": false, "density_g_cm3": 4.788, "optical_permittivity_zz": 3.463, "gap_ev": {"r2scan": 2.325, "hse06": 3.182, "dielectric_dependent_pbe0": 4.2, "dielectric_dependent_pbe0_with_vibrations": 3.962}, "cations": {"Ba": {"anions_around": 5.314, "median_bond_angstrom": 2.687}, "Mg": {"anions_around": 4.133, "median_bond_angstrom": 1.987}}, "largest_force_left_ev_angstrom": 0.059, "structure_from_learned_potential": {"lattice_angstrom": [[12.897, 0.0, 0.0], [0.0, 12.897, 0.0], [0.0, 0.0, 12.897]], "sites_fractional": [["O", 0.5238, 0.4636, 0.2913], ["Ba", 0.9297, 0.4285, 0.7211], ["Ba", 0.6923, 0.6624, 0.9766], ["Ba", 0.7596, 0.0315, 0.557], ["Mg", 0.4548, 0.5128, 0.1601], ["O", 0.022, 0.7402, 0.1904], ["Mg", 0.8863, 0.9022, 0.8741], ["Ba", 0.889, 0.8961, 0.1217], ["Ba", 0.7254, 0.5842, 0.6164], ["Ba", 0.179, 0.5559, 0.5883], ["O", 0.1475, 0.1145, 0.7745], ["O", 0.5694, 0.4625, 0.6889], ["Ba", 0.3741, 0.0232, 0.2831], ["Ba", 0.3655, 0.7818, 0.7349], ["Mg", 0.7531, 0.4133, 0.4195], ["O", 0.5799, 0.2984, 0.8748], ["O", 0.9925, 0.2875, 0.8692], ["O", 0.6845, 0.5453, 0.4349], ["Ba", 0.2386, 0.2284, 0.5183], ["O", 0.9762, 0.783, 0.834], ["Ba", 0.6837, 0.1256, 0.8467], ["Ba", 0.6736, 0.1493, 0.3042], ["O", 0.5132, 0.8236, 0.8855], ["O", 0.0335, 0.468, 0.055], ["O", 0.8326, 0.5801, 0.0736], ["Mg", 0.4641, 0.7281, 0.5074], ["O", 0.5176, 0.0695, 0.9458], ["Ba", 0.4604, 0.0153, 0.571], ["O", 0.182, 0.9892, 0.262], ["Ba", 0.691, 0.8512, 0.3491], ["O", 0.2788, 0.4636, 0.9163], ["Mg", 0.0073, 0.6668, 0.7523], ["Ba", 0.9552, 0.145, 0.7293], ["O", 0.7403, 0.9855, 0.2052], ["Mg", 0.482, 0.9657, 0.8447], ["O", 0.115, 0.8233, 0.442], ["O", 0.0961, 0.5542, 0.7815], ["Ba", 0.9691, 0.7025, 0.4224], ["Mg", 0.6708, 0.3756, 0.7749], ["Mg", 0.5407, 0.5678, 0.402], ["O", 0.3649, 0.8339, 0.5353], ["Mg", 0.2225, 0.0165, 0.6887], ["Ba", 0.0192, 0.658, 0.005], ["O", 0.3506, 0.9864, 0.7711], ["Mg", 0.4446, 0.3247, 0.2808], ["O", 0.6237, 0.7426, 0.1648], ["Ba", 0.1703, 0.3432, 0.7982], ["O", 0.3396, 0.5823, 0.7313], ["O", 0.6871, 0.2793, 0.4614], ["Ba", 0.2101, 0.3843, 0.0703], ["O", 0.419, 0.8684, 0.1838], ["O", 0.8429, 0.4198, 0.2995], ["Ba", 0.4688, 0.4671, 0.8782], ["O", 0.1711, 0.8683, 0.6827], ["O", 0.7675, 0.8558, 0.9555], ["O", 0.4231, 0.5688, 0.5018], ["O", 0.6063, 0.0093, 0.4331], ["O", 0.227, 0.7159, 0.9218], ["O", 0.984, 0.9788, 0.9625], ["Ba", 0.9957, 0.3569, 0.4421], ["O", 0.3546, 0.3271, 0.4017], ["O", 0.3925, 0.2048, 0.6209], ["O", 0.8419, 0.9703, 0.7429], ["Mg", 0.4862, 0.743, 0.2402], ["O", 0.7606, 0.2618, 0.7159], ["Ba", 0.3971, 0.7227, 0.0234], ["Ba", 0.9759, 0.8661, 0.6318], ["Ba", 0.2995, 0.5097, 0.3471], ["Ba", 0.4645, 0.2336, 0.0478], ["O", 0.8641, 0.8869, 0.4636], ["Ba", 0.1485, 0.8866, 0.88], ["Ba", 0.0559, 0.0076, 0.3987], ["O", 0.4945, 0.1869, 0.2353], ["Ba", 0.666, 0.8309, 0.7603], ["O", 0.2149, 0.028, 0.5334], ["Ba", 0.6944, 0.557, 0.2215], ["O", 0.5436, 0.7043, 0.6401], ["O", 0.5319, 0.5549, 0.0384], ["Ba", 0.978, 0.5322, 0.2224], ["Mg", 0.467, 0.5687, 0.6478], ["O", 0.271, 0.2263, 0.9675], ["Ba", 0.2006, 0.7958, 0.253], ["O", 0.9496, 0.6623, 0.618], ["Mg", 0.2332, 0.5852, 0.8447], ["O", 0.5359, 0.7188, 0.3782], ["O", 0.845, 0.4153, 0.5454], ["Mg", 0.7916, 0.2739, 0.5695], ["O", 0.1203, 0.3732, 0.6049], ["Ba", 0.6007, 0.9241, 0.075], ["O", 0.5837, 0.9976, 0.7282], ["O", 0.3764, 0.637, 0.2063], ["O", 0.9068, 0.1743, 0.537], ["Ba", 0.8643, 0.4013, 0.9905], ["Ba", 0.0939, 0.1434, 0.9698], ["Ba", 0.3866, 0.1774, 0.8116], ["O", 0.772, 0.4854, 0.8231], ["Mg", 0.2222, 0.8734, 0.5351], ["O", 0.1006, 0.5325, 0.395], ["O", 0.3755, 0.3859, 0.161], ["Ba", 0.5111, 0.3369, 0.5361]]}, "structure_after_r2scan": {"lattice_angstrom": [[12.214, -0.442, 0.238], [-0.442, 12.387, 0.235], [0.238, 0.235, 13.713]], "sites_fractional": [["O", 0.5275, 0.4775, 0.284], ["Ba", 0.9306, 0.4085, 0.6826], ["Ba", 0.6961, 0.7161, 0.9881], ["Ba", 0.7626, 0.021, 0.5702], ["Mg", 0.4519, 0.5161, 0.1603], ["O", 0.0136, 0.7958, 0.2766], ["Mg", 0.886, 0.9043, 0.8827], ["Ba", 0.8998, 0.8762, 0.1339], ["Ba", 0.7113, 0.5784, 0.5999], ["Ba", 0.1506, 0.5973, 0.5753], ["O", 0.1661, 0.116, 0.7894], ["O", 0.5457, 0.4514, 0.6847], ["Ba", 0.423, 0.0216, 0.3211], ["Ba", 0.3622, 0.7722, 0.733], ["Mg", 0.7506, 0.4422, 0.4008], ["O", 0.5756, 0.3152, 0.8781], ["O", 0.9929, 0.2763, 0.8364], ["O", 0.7029, 0.5903, 0.4073], ["Ba", 0.2129, 0.1809, 0.4804], ["O", 0.8725, 0.7492, 0.84], ["Ba", 0.7178, 0.1199, 0.8406], ["Ba", 0.7149, 0.166, 0.3208], ["O", 0.5234, 0.7974, 0.8752], ["O", 0.0467, 0.4795, 0.0551], ["O", 0.8666, 0.6666, 0.0913], ["Mg", 0.4541, 0.7289, 0.5058], ["O", 0.5343, 0.063, 0.941], ["Ba", 0.4751, 0.0069, 0.5905], ["O", 0.2282, 0.9808, 0.3932], ["Ba", 0.6982, 0.8473, 0.359], ["O", 0.2781, 0.4402, 0.8874], ["Mg", 0.8987, 0.6169, 0.7746], ["Ba", 0.9908, 0.1384, 0.684], ["O", 0.7809, 0.9969, 0.2347], ["Mg", 0.5095, 0.953, 0.8461], ["O", 0.1029, 0.7846, 0.4926], ["O", 0.0379, 0.5519, 0.8201], ["Ba", 0.9304, 0.6707, 0.4383], ["Mg", 0.661, 0.3771, 0.7624], ["Mg", 0.5449, 0.58, 0.3903], ["O", 0.3571, 0.8385, 0.539], ["Mg", 0.2335, 0.0332, 0.6897], ["Ba", 0.0276, 0.687, 0.9654], ["O", 0.3754, 0.9859, 0.779], ["Mg", 0.4672, 0.3179, 0.2727], ["O", 0.6323, 0.7657, 0.1711], ["Ba", 0.1986, 0.333, 0.7456], ["O", 0.2977, 0.5678, 0.7064], ["O", 0.6595, 0.3124, 0.4498], ["Ba", 0.2195, 0.3722, 0.0519], ["O", 0.4194, 0.8835, 0.1922], ["O", 0.8543, 0.4449, 0.29], ["Ba", 0.4821, 0.4945, 0.8771], ["O", 0.1887, 0.8713, 0.7071], ["O", 0.7612, 0.9211, 0.9723], ["O", 0.4261, 0.5517, 0.4958], ["O", 0.6117, 0.0145, 0.4379], ["O", 0.2408, 0.7027, 0.9074], ["O", 0.0181, 0.9225, 0.9618], ["Ba", 0.997, 0.36, 0.4177], ["O", 0.3668, 0.2892, 0.3867], ["O", 0.3404, 0.1564, 0.6189], ["O", 0.8669, 0.9846, 0.7564], ["Mg", 0.482, 0.7511, 0.2369], ["O", 0.7421, 0.2711, 0.687], ["Ba", 0.3936, 0.7338, 0.0306], ["Ba", 0.9914, 0.8386, 0.6596], ["Ba", 0.301, 0.4849, 0.3494], ["Ba", 0.4761, 0.2229, 0.0518], ["O", 0.8485, 0.8612, 0.5005], ["Ba", 0.2101, 0.9113, 0.8886], ["Ba", 0.0112, 0.9578, 0.3982], ["O", 0.5386, 0.1885, 0.226], ["Ba", 0.6818, 0.8076, 0.7462], ["O", 0.1182, 0.0222, 0.58], ["Ba", 0.71, 0.5716, 0.2019], ["O", 0.5347, 0.7, 0.6283], ["O", 0.5278, 0.5732, 0.0414], ["Ba", 0.0036, 0.569, 0.2076], ["Mg", 0.4429, 0.5553, 0.6384], ["O", 0.2741, 0.1893, 0.9843], ["Ba", 0.214, 0.7786, 0.3177], ["O", 0.9283, 0.6309, 0.634], ["Mg", 0.2074, 0.5677, 0.8369], ["O", 0.5104, 0.7328, 0.3735], ["O", 0.8464, 0.4322, 0.5144], ["Mg", 0.7693, 0.2861, 0.5457], ["O", 0.1076, 0.3593, 0.5812], ["Ba", 0.6188, 0.9683, 0.1039], ["O", 0.6121, 0.9871, 0.7291], ["O", 0.3638, 0.6341, 0.2068], ["O", 0.8759, 0.1844, 0.4983], ["Ba", 0.9126, 0.4146, 0.9396], ["Ba", 0.0781, 0.1352, 0.9482], ["Ba", 0.3982, 0.1782, 0.8274], ["O", 0.7761, 0.5009, 0.7883], ["Mg", 0.2116, 0.8974, 0.5294], ["O", 0.1106, 0.5539, 0.384], ["O", 0.3801, 0.3715, 0.161], ["Ba", 0.4813, 0.3229, 0.5357]]}, "run_times": ["r²SCAN and HSE06 on the channel's crystal in our DFT code (8 atoms): 8 s on 16 vCPUs (Intel Xeon).", "melt and quench of the insulator on the channel with PET-MAD, 10 runs (272 atoms): 622 to 1,940 s each on 16 vCPUs (AMD EPYC, Intel Xeon).", "r²SCAN relaxation of the stack in our DFT code, 10 runs (368 atoms): 231 to 931 s each on 16 vCPUs (AMD EPYC, Intel Xeon).", "melt, quench and vibrations of the glass with PET-MAD, on its energy's gradient, 6 runs (100 atoms): 2,851 to 3,107 s each on 4 vCPUs (AMD EPYC).", "r²SCAN relaxation of the glass in our DFT code, 6 runs (100 atoms): 219 to 589 s each on 16 vCPUs (AMD EPYC).", "levels of the glass in our DFT code, once with HSE06 and twice with dielectric-dependent PBE0, 6 runs (100 atoms): 309 to 844 s each on 16 vCPUs (AMD EPYC, Intel Xeon)."]}